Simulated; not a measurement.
{"title": "Diffusion of Au through ZrSi₂, by Zr vacancies", "series": ["Au in silicides, on a metal's site", "Guests in ZrSi₂, on the Zr site"], "method": "Plane-wave PAW DFT in our DFT code, in a neutral periodic cell of the ideal crystal, of fixed size, at 0 K, with no zero-point energy or spin–orbit coupling. The learned potential PET-MAD-S 1.6 proposed starting structures, and gives none of the values. r²SCAN relaxed them with quicker settings: a 2×2×2 k-mesh, a smearing of 0.2 eV, coarser grids, larger cores for a host's late metals, and plane waves that fade out around 390 eV. r²SCAN's energies are single points at those structures, on a 5×5×5 mesh (interpolated from a coarser one) with that cutoff at 450 eV and a search for lower electronic and magnetic states, and are extrapolated from a smearing of 0.1 eV to none. PBEsol, RPBE and optB86b-vdW gave single points on the coarse mesh, with spin only where r²SCAN has moments and with those structures stretched to each one's own lattice, and take r²SCAN's correction for the mesh.", "search": "The potential found 27 forms and tried 127 paths between them. r²SCAN then made 24 relaxations, screened the saddles that could matter by single points, and made 30 climbing-image elastic bands, from bent starts. No saddle's vibrations were calculated. The search allows one vacancy, within 6.6 Å of the guest, and at most one host atom on a wrong site, so it leaves out clusters of vacancies. This is diffusion through the perfect lattice, while in a real film grain boundaries are often much faster.", "definitions": "The migration barrier is the highest saddle of the lowest path found on which the guest can travel without end, over the defect's lowest form. The pair has to travel as a whole, so the vacancy must also get round the guest, or leave it and come back. A binding energy is positive where the two attract. The activation energies are the highest saddle over the lone guest on its site, with and without the cost of making the vacancy, and hold at low temperature while few guests are paired. But where a vacancy costs less than the binding energy, most guests on these sites are paired in equilibrium, so the one with equilibrium vacancies counts from the pair, and equals the migration barrier. Clusters aren't allowed for. A guest that prefers another sort of site has to pay that difference too. A removed host atom goes to a reservoir at either of two limits. Each is where the host meets that pure element (hexagonal close-packed Zr; diamond-cubic Si) or, if that comes first, where the other element's vacancies cost nothing. Each method has its own limits, which are named as in r²SCAN. These are outer bounds, which ignore antisites, the host's other compounds and any that the guest would form. A relaxation volume is by how much the defect would swell the crystal at a fixed shape (which the bulk modulus also assumes), and directions are on the conventional cell's three axes.", "known_errors": "Against measurements, the main method's activation energies with equilibrium vacancies, taken at a pure element's chemical potential or midway between the two and not at these records' narrower limits, were 51% off on average (2.25 eV, and at worst 101% too high, for Mo in MoSi₂) for 10 cases in TiC, ZrC, NbC, NiAl, MoSi₂, TiSi₂, CoSi₂ and TiN, and 9 were too high. That misses our mark for the values. The other functionals erred alike. The cell's size and the search's limits explain a part. The rest, which wasn't tested, is probably that real samples are off stoichiometry, and diffuse by clusters of defects or along boundaries. So diffusion in a real film may be many decades faster. The barrier wasn't checked apart from the other terms. In tests, a final mesh 1.6 times as dense moved 9 barriers by 0.01 eV on average (0.4% of their size, and 0.03 eV at most), and 21 vacancies' formation energies by 0.03 eV on average (1.4% of their size, and 0.13 eV at most). Cells of twice the size moved 14 barriers by 0.09 eV on average (3.0% of their size, and 0.39 eV at most), and 12 vacancies' formation energies by 0.07 eV on average (2.3% of their size, and 0.29 eV at most). VASP in our DFT code's place moved 7 barriers by 0.01 eV on average (0.3% of their size, and 0.02 eV at most), and 4 vacancies' formation energies by 0.01 eV on average (0.3% of their size, and 0.02 eV at most). The search can miss a lower path or form. Of 53 routes that a test searched again, twice as hard and with other potentials, 4 ended with a saddle or a resting form over 0.1 eV lower, and 2 with one that much higher, by up to 23% of the barrier. Binding energies are less sure in proportion. The denser mesh moved 7 of them by 0.03 eV on average (9% of their size, and 0.06 eV at most), and the larger cells moved 10 by 0.04 eV (10%, and 0.14 eV at most).", "host": {"name": "ZrSi₂", "structure": "ZrSi₂ type (C49)", "space_group": "Cmcm (63)", "r²SCAN lattice constants, Å": [3.688, 14.868, 3.666], "r²SCAN bulk modulus, GPa": 133, "supercell": "120 sites, at least 13.93 Å from their images", "formation energy, eV per atom": {"r²SCAN": -0.66, "PBEsol": -0.76, "RPBE": -0.63, "optB86b-vdW": -0.67}, "r²SCAN mean Bader charges, e": {"Zr": 1.44, "Si": -0.72}, "r²SCAN chemical potentials, in eV from the pure elements'": {"Zr-rich (where Si vacancies cost nothing)": {"Zr": -0.4, "Si": -0.79}, "Si-rich": {"Zr": -1.99, "Si": 0.0}}}, "values": {"migration barrier, eV": {"r²SCAN": 3.5, "PBEsol": 3.73, "RPBE": 3.41, "optB86b-vdW": 3.53}, "vacancy's formation energy, eV": {"against pure Zr": {"r²SCAN": 3.59, "PBEsol": 3.58, "RPBE": 3.28, "optB86b-vdW": 3.44}, "Zr-rich (where Si vacancies cost nothing)": {"r²SCAN": 3.19, "PBEsol": 3.58, "RPBE": 3.05, "optB86b-vdW": 3.44}, "Si-rich": {"r²SCAN": 1.61, "PBEsol": 1.3, "RPBE": 1.39, "optB86b-vdW": 1.43}}, "activation energy with equilibrium vacancies, eV": {"Zr-rich (where Si vacancies cost nothing)": {"r²SCAN": 6.61, "PBEsol": 7.17, "RPBE": 6.36, "optB86b-vdW": 6.86}, "Si-rich": {"r²SCAN": 5.03, "PBEsol": 4.89, "RPBE": 4.7, "optB86b-vdW": 4.85}}, "binding energy of the lowest pair, eV": {"r²SCAN": 0.08, "PBEsol": 0.14, "RPBE": 0.1, "optB86b-vdW": 0.11}, "activation energy at a fixed concentration of vacancies, eV": {"r²SCAN": 3.42, "PBEsol": 3.59, "RPBE": 3.31, "optB86b-vdW": 3.42}, "the path's highest hop that moves the guest": {"in which": "an atom of Zr moves 2.13 Å, an atom of Si moves 1.81 Å and the guest moves 1.65 Å", "its top over the lowest pair, eV": {"r²SCAN": 3.5, "PBEsol": 3.73, "RPBE": 3.41, "optB86b-vdW": 3.53}}, "directions": "That barrier is for travel along [1 0 0] or any equivalent. No way in all three dimensions was established. A vacancy that goes further than 6.6 Å from the guest wasn't tried, and might open more directions at that barrier.", "agreement": "r²SCAN, PBEsol, RPBE and optB86b-vdW put the migration barrier from 3.41 to 3.73 eV, a spread of 9% of r²SCAN's value."}, "rates": {"about": "Each is log₁₀ of a rate in s⁻¹, as ν exp(−E/kT) with that functional's energy. ν is 4 THz, the frequency in a sine-shaped well of the limiting hop's r²SCAN height, length and mass. That leaves out the entropy and the number of equivalent hops, which can add two or more decades, and an error of 0.1 eV is 0.75 decades at 400 °C.", "one pair's passages over the highest saddle": {"100 °C": {"r²SCAN": -34.7, "PBEsol": -37.8, "RPBE": -33.4, "optB86b-vdW": -35.1}, "400 °C": {"r²SCAN": -13.6, "PBEsol": -15.3, "RPBE": -12.9, "optB86b-vdW": -13.8}, "800 °C": {"r²SCAN": -3.9, "PBEsol": -4.9, "RPBE": -3.4, "optB86b-vdW": -4.0}}}, "the lowest form, in r²SCAN": {"form": "The guest lies off the sites, 1.02 Å from the nearest. Empty sites: Zr (1.0 Å from the guest), Zr (4.0 Å from the guest).", "guest's nearest atoms' distances, Å": {"Si": [2.41, 2.51, 2.55, 2.59, 2.73, 2.73]}, "guest's Bader charge, e": -0.96, "guest's Bader volume, Å³": 21.8, "guest's moment, μB": 0.0, "relaxation volume, Å³": -4.0, "atoms around the guest (x y z from it, Å)": "Si -0.01 -1.84 -1.56; Si 1.80 -1.70 0.43; Si 1.55 1.62 -1.21; Si -2.12 -1.35 0.59; Si -0.22 -1.29 2.39; Si -1.93 1.54 -1.17; Si 1.50 1.58 2.34; Zr -0.20 0.77 -3.11; Si -1.96 1.58 2.36"}, "the highest saddle, in r²SCAN": {"on a hop in which": "an atom of Zr moves 2.13 Å, an atom of Si moves 1.81 Å and the guest moves 1.65 Å", "guest's nearest atoms' distances, Å": {"Si": [2.34, 2.39, 2.41, 2.49, 2.62], "Zr": [2.88]}, "guest's Bader charge, e": -1.35, "guest's Bader volume, Å³": 21.7, "guest's moment, μB": 0.0, "relaxation volume, Å³": 9.7, "atoms around the guest (x y z from it, Å)": "Si 1.76 1.16 1.01; Si -0.56 -0.93 -2.13; Si -0.27 -2.08 1.20; Si -2.10 1.01 0.87; Si 1.57 -1.88 -0.92; Zr -0.24 0.23 2.87; Si 1.57 2.54 -0.96; Si 1.49 0.98 -2.73; Si -2.12 2.52 -0.96; Zr -0.26 3.34 0.90; Si -2.22 -2.39 -1.21"}, "path": {"about": "Energies here are r²SCAN's with the quicker settings, over form A, which is the lowest with the final ones. These hops can be repeated without end, and each round advances the guest by 1.84 Å along [1 0 0] on average.", "forms": {"A": {"energy, eV": 0.0, "form": "The guest lies off the sites, 1.02 Å from the nearest. Empty sites: Zr (1.0 Å from the guest), Zr (4.0 Å from the guest)."}, "B": {"energy, eV": 3.22, "form": "The guest lies off the sites, 1.03 Å from the nearest. Empty or shared sites: Zr (1.0 Å from the guest), Si (3.3 Å from the guest), Zr (5.0 Å from the guest), Zr (5.3 Å from the guest). An atom of Si lies off the sites, 2.35 Å from the guest. An atom of Zr (4.5 Å from the guest) lies off the sites, 2.53 Å from an atom of Si."}, "C": {"energy, eV": 0.64, "form": "The guest lies off the sites, 1.92 Å from the nearest. Empty sites: Zr (2.8 Å from the guest), Zr (3.0 Å from the guest)."}}, "hops": [{"from": "A", "to": "B", "in which": "an atom of Zr moves 2.13 Å, an atom of Si moves 1.81 Å and the guest moves 1.65 Å", "top, eV": 3.46}, {"from": "B", "to": "A", "in which": "an atom of Zr moves 2.24 Å, an atom of Si moves 1.88 Å and the guest moves 1.54 Å", "top, eV": 3.46}, {"from": "A", "to": "C", "in which": "the guest moves 2.13 Å and an atom of Si moves 1.07 Å", "top, eV": 1.71}, {"from": "C", "to": "A", "in which": "the guest moves 2.03 Å", "top, eV": 1.08}]}, "run_times": ["r²SCAN relaxation of the perfect supercell, in our DFT code (120 atoms): 83 s on 16 vCPUs (AMD EPYC).", "r²SCAN single points at the full cutoff, on the fine mesh with a search for lower electronic states, and on the coarse mesh, in our DFT code, 5 runs (119 to 120 atoms): 28 to 37 s each on one H100.", "single points in PBEsol, RPBE, optB86b-vdW, in our DFT code, 4 runs (119 to 120 atoms): 11 to 16 s each on one H100.", "relaxations of a reference crystal or molecule in each functional, in our DFT code, 8 runs (1 to 8 atoms): 6 to 79 s each on 8 vCPUs (AMD EPYC, Intel Xeon).", "a search for forms and paths with the learned potential PET-MAD-S 1.6, which only proposes structures (119 atoms): 3,563 s on 8 vCPUs (AMD EPYC).", "a stretch of the search for the lowest path, which is many r²SCAN relaxations and elastic bands, in our DFT code (119 atoms): 764 s on one H100.", "a search for single sites' forms with the learned potential PET-MAD-S 1.6, which only proposes structures, 2 runs (119 to 120 atoms): 89 to 249 s each on 4 vCPUs (AMD EPYC, Intel Xeon).", "r²SCAN relaxations of one site, in our DFT code, 2 runs (119 to 120 atoms): 187 to 412 s each on 8 vCPUs (AMD EPYC, Intel Xeon 6975P-C)."]}